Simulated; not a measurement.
{"formula": "MnPt9Zn2", "space_group": "P4/mmm", "property": "orbital make-up of the electronic states", "method": {"name": "r²SCAN, with Löwdin's projections of the states", "program": "our DFT code", "known_error": "In our tests on 61 crystals, our DFT code and VASP agreed within 0.05 eV on a centre and 1 point on a share nine times in ten, but another choice of orbitals often changes a share by 10 to 60% of itself, and typically moves a centre by 0.1 eV, or by 0.3 for an early metal's d and 0.7 for a metal's p."}, "notes": ["Our DFT code projects the states on free atoms' orbitals, made orthogonal by Löwdin's method, and our own script averages over energy, so counts and shares are approximate.", "A shell's centre is the mean energy of the middle 80% of its filled states, over all its element's atoms, and its marks are the means around their 10% and 90% points. Its count includes its share of the bonds, so a formally empty shell has one too.", "In our tests against measurement (in arXiv:1505.05245 and arXiv:2007.11150), r²SCAN put the d states of Zn and Cd 1.6 to 3.2 eV too high.", "Energies are from the Fermi level, and states are counted down to −12 eV, or −17 for Zn 3d. A shell may have gaps between its marks, so its centre is a mean and needn't be a level. Weight in a distant band can pull a mark far out, and the centre too.", "Densities of states are of both spins, and are converged to about 5%, except beside narrow peaks and in dips. Those at the Fermi level are averaged over about 0.1 eV, so beside a steep edge they take in its tail.", "The rest of the states lies in shells that aren't named, such as most elements' outer s, or in no orbital, as between the atoms. Most metals' empty p shells aren't projected on, so their neighbours' counts and shares take in part of that weight.", "These states are calculated without spin–orbit coupling, which would split Pt 5d.", "The remaining notes are on the crystal's structure and ground state.", "r²SCAN can give a metal moments that are too large, or that the real one lacks, and can choose the wrong order."], "caution": "The crystal's structure or ground state is in some doubt; see the notes after the results.", "structure": {"cell": {"a": 3.903, "c": 11.671}, "sites": [["Mn", "1a", 0, 0, 0], ["Pt", "1c", 0.5, 0.5, 0], ["Pt", "2e", 0, 0.5, 0.5], ["Pt", "2h", 0.5, 0.5, 0.3334], ["Pt", "4i", 0, 0.5, 0.1672], ["Zn", "2g", 0, 0, 0.335]], "relaxed_in": "r²SCAN", "starting_structure": "a calculated one from the Alexandria database"}, "values": {"filled_shells": {"Mn 3d": {"electrons_per_atom": 5.5, "centre_eV": -2.9, "lower_mark_eV": -5.3, "upper_mark_eV": -0.9}, "Pt 5d": {"electrons_per_atom": 9.0, "centre_eV": -3.41, "lower_mark_eV": -6.0, "upper_mark_eV": -1.0}, "Zn 3d": {"electrons_per_atom": 10.0, "centre_eV": -7.15, "lower_mark_eV": -7.5, "upper_mark_eV": -5.8}}, "states_at_the_fermi_level_per_eV_per_atom": 0.77, "mean_states_per_eV_per_atom_in_ranges_from_the_fermi_level": {"−1.5 to 0 eV": 0.96, "−0.3 to 0 eV": 0.69, "0 to 0.3 eV": 0.79, "0 to 1.5 eV": 0.35}, "shares_at_the_fermi_level_percent": {"Pt 5d": 80, "Mn 3d": 3, "the rest": 16}, "states_at_the_fermi_level_per_eV_per_atom_of_its_element": {"Mn 3d": 0.27, "Pt 5d": 0.82, "Zn 3d": 0.013}}, "ground_state": {"method": "r²SCAN", "program": "our DFT code", "energy_above_hull_meV_per_atom": 0, "magnetic_order": "ferromagnetic", "kind_of_order_is_decided_in_this_method": false}, "notes_on_the_results": {"notes": ["Within 1.5 eV of the Fermi level the density of states, per eV and atom and averaged over about 0.1 eV, is highest (1.49) at the lower end of that range. Within 1.5 eV of the Fermi level it is lowest (0.098) at +1.40 eV.", "The remaining notes are on the crystal's structure and ground state.", "The magnetic order is undecided, since the lowest states are too close to rank with confidence."]}, "run_times": {"this_property": ["Our DFT code, r²SCAN single point with density of states, 2 runs (12 atoms, 1,734-point k-mesh for the density of states, spin-polarised): 48 s (243 k-points) and 1.7 min (980 k-points) on 16 vCPUs (AMD EPYC)."]}}